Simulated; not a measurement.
{"formula": "NaGdTe2", "space_group": "R-3m", "property": "band gap", "method": {"name": "HSE06, without phonons or spin–orbit coupling, but for the values that name the coupling", "program": "dft", "known_error": "In our tests on 150 semiconductors to which it gave 1 to 4 eV, HSE06 missed the measured gap by 0.3 eV on average, and was up to about 1 eV too narrow in ionic ones."}, "notes": ["Whether the gap is direct is judged in the zone of the magnetic cell, which is twice as large as the crystal's primitive cell and folds its bands.", "That is with the moments along c, and is only an estimate, since a magnet's band edges may be other states in the two methods.", "The remaining notes are on the crystal's structure and ground state.", "r²SCAN+rVV10 can choose the wrong magnetic order, or give one to a crystal that really has none."], "values": {"band_gap_eV": 1.81, "gap_type": "indirect", "least_direct_gap_eV": 1.97, "band_gap_with_spin_orbit_eV": 1.55}, "structure": {"cell": {"a": 4.438, "c": 22.241}, "sites": [["Na", "3a", 0, 0, 0], ["Gd", "3b", 0, 0, 0.5], ["Te", "6c", 0, 0, 0.2459]], "relaxed_in": "r²SCAN+rVV10", "starting_structure": "a calculated one from the Alexandria database"}, "ground_state": {"method": "r²SCAN+rVV10", "program": "dft", "energy_above_hull_meV_per_atom": 0, "band_gap_eV": 1.51, "band_gap_with_spin_orbit_eV": 1.25, "magnetic_order": "antiferromagnetic"}, "notes_on_the_results": {"notes": ["The gap with spin–orbit coupling is HSE06's, less the 0.26 eV that the coupling takes from the gap in r²SCAN+rVV10 on this structure."]}, "run_times": {"this_property": ["HSE06 single point with band energies (8 atoms, 36 k-points, bands at 3 k-points, spin-polarised): 29 s on 16 vCPUs (AMD EPYC).", "PBEsol+U single point (8 atoms, 12 k-points, spin-polarised): 4 s on 4 vCPUs (AMD EPYC).", "HSE06 single point (8 atoms, 36 k-points, spin-polarised): 24 s on 16 vCPUs (AMD EPYC).", "Together these used 14 vCPU-minutes."]}}